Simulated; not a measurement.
{"formula": "La2N", "space_group": "P-3m1", "property": "optical response and colour of a metal", "method": {"name": "r²SCAN+rVV10", "program": "dft", "known_error": "In our tests on 21 metals, its reflectance near 633 nm missed the measured one by 4 percentage points in the median, but by 19 to 28 in copper, TiN and AuAl₂, and in an earlier test by 38 in VN."}, "notes": ["The spectrum is that of independent particles, without local fields or spin–orbit coupling. The free electrons' damping isn't calculated, but taken as 0.1 eV. The transitions between bands are smeared by 0.1 eV, and their lifetimes, which would smooth peaks and dips, are left out.", "A reflectance is a flat surface's at normal incidence, and the colour is that of its mirror reflection in daylight. They and ε are means over polarisations. The film is free-standing and has that mean ε, and the sunlight is AM1.5G. The sphere is far smaller than the wavelength, and a value for a range is a mean over photon energy. The dip is the lowest clear local minimum from 390 to 750 nm, and its place is only rough.", "The lowest plasmon is taken as the first energy at which ε₁ rises through zero with an ε₂ under 2, or under 5 if that zero is sharp. The strongest peak of energy loss can lie far higher. Over 8 eV ε₁ often grazes zero, so the plasmon can be many eV wide, and another zero could have counted. Its energy hasn't been tested against measurement."], "caution": "The crystal's structure or ground state is in some doubt; see the notes after the results.", "values": {"unscreened_plasma_energy_of_free_electrons_eV": 2.45, "polarisation_of_plasmon_and_onset": "across c", "lowest_plasmon_eV": 11.23, "interband_onset_eV": null, "reflectance_percent": {"450 nm": 16, "550 nm": 42, "633 nm": 53, "650 nm": 53}, "permittivity_at_633_nm": {"ε1": -4.4, "ε2": 9.2}, "dip_in_reflectance": {"wavelength_nm": 450, "reflectance_percent": 16}, "interband_ε2": {"0.5 eV": 56, "0.75 eV": 39, "1 eV": 29, "1.25 eV": 20, "1.5 eV": 15, "2 eV": 8.4, "3 eV": 4.0, "5 eV": 6.0}, "plasmonic_quality_−ε1/ε2_at_633_nm": 0.47, "colour_CIELAB": {"L*": 71, "a*": 1, "b*": 33, "C*": 33}, "sunlight_absorbed_by_an_opaque_piece_percent": 50, "daylight_through_a_10_nm_film_percent": 55, "width_of_hyperbolic_range_eV": null, "absorption_of_a_small_sphere_in_water_um2_per_um3": {"400 to 700 nm": 28, "700 to 1350 nm": 8.5}, "mean_interband_ε2_from_800_to_2500_nm": 30}, "structure": {"cell": {"a": 3.698, "c": 6.573}, "sites": [["La", "2d", "1/3", "2/3", 0.2146], ["N", "1a", 0, 0, 0]], "relaxed_in": "r²SCAN+rVV10", "starting_structure": "a calculated one from the Alexandria database"}, "ground_state": {"method": "r²SCAN+rVV10", "program": "dft", "energy_above_hull_meV_per_atom": 45, "magnetic_order": "antiferromagnetic"}, "notes_on_the_results": {"notes": ["The free electrons' plasma energy is 2.45 eV (2.6 across c and 2.0 along c). The plasmon is given for light polarised across c, where the crystal conducts best. That polarisation's ε₁ first rises through zero at 0.32 eV, but with an ε₂ of 78 that is too damped to count as a plasmon. The lowest zero that is sharp, or has little loss, is the plasmon at 11.23 eV. By axis, the lowest plasmons are: none under 8 eV (a zero at 0.32 eV is too damped) across c and 7.03 eV (a zero at 0.26 eV is too damped) along c.", "Up to 8 eV, the mean ε₂ of the transitions between bands has local peaks of 58 at 0.4 eV and 9.0 at 3.8 eV. For light polarised across c, the ε₂ of the transitions between bands is already over 1 at 0.3 eV, the lowest energy that is looked at, so no onset is given. A clear window, in which it stays under 1 just above the plasmon, is looked for only where the plasmon lies under 5 eV.", "At 633 nm, depending on the polarisation, the reflectance runs from 50 to 58%, a contrast of 8 points.", "Between 0.5 and 5 eV, a small sphere of it in water absorbs with its most prominent peak at 2.39 eV, where its cross-section for each volume is 42 μm² per μm³ and ε is −1.8 + 4.3i for the polarisation that absorbs most. By 5 eV that cross-section has risen further, to 63. The sphere's plasmon needs ε₁ near −3.5 and a small ε₂.", "From 0.40 eV to 0.99 eV, ε₁ is negative for one polarisation and positive for another, and that is the widest of several such stretches. But to count as hyperbolic it has to be larger in size than ε₂ in both, and no such range is 0.05 eV wide. Within that stretch it comes nearest at 0.64 eV, where ε is −9.9 + 53i across c and 7.7 + 43i along c.", "These are the figures of the magnetic order that is given, and can change much with that order. The plasma energy and colour can be far off if the moments are false. Local fields would change ε most for light polarised perpendicular to its layers. Its magnetic order, with its orbitals, has less symmetry than the structure, and so adds to any difference between polarisations. Domains, or warmth, would average that part out. r²SCAN+rVV10 misplaces the f levels of La, so the transitions from or to them are unreliable.", "The order of its spins splits polarisations that the structure makes alike, so its contrast between polarisations and any hyperbolic range may owe something to that order, and aren't given as values.", "The remaining notes are on the crystal's structure and ground state.", "Another structure of this formula, one from Alexandria in space group R-3m, lies 18 meV per atom below the crystal.", "Only some starts reach its moments, and DFT often gives such a metal moments that the real one lacks, so this one's may not be real.", "In its magnetic order, a distortion strains the crystal by up to 0.9% and shifts atoms by up to 0.03 Å, which is averaged out in the structure that is given."]}, "run_times": {"this_property": ["r²SCAN+rVV10 single point with independent-particle optics (6 atoms, 1,620 k-points, 120 bands, k·p interpolation between the k-points, spin-polarised): 2.9 min on 16 vCPUs (AMD EPYC)."]}}